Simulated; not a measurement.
{"formula": "Ba2ZnAs2", "space_group": "Ibam", "property": "vacancy", "of": {"defect": "Ba vacancy", "charge": 0}, "method": {"name": "r²SCAN+rVV10 supercell, relaxed in a fixed cell", "program": "dft", "known_error": "In 25 pure metals the vacancy's energy was 0.3 eV from the measured one on average and up to 1.1 eV off, and five vacancies other than O's in compounds with a gap were 0.2 to 1.1 eV too low; no alloy or metallic compound was checked, and of magnetic compounds only two oxides, whose O vacancies were 0.3 and 0.9 eV too high."}, "notes": ["It is in a supercell of 60 atoms that repeats every 12.7 Å.", "In the compound the chemical potential of Ba is at most its element's, and wherever it is lower, the vacancy costs less by as much.", "This functional tends to spread holes that may really be localised, with a distortion and a deep level, and no starting structure was made to localise a single one.", "Only the neutral defect was calculated, though in a crystal with a gap a charged one may cost less."], "caution": "The crystal's structure or ground state is in some doubt; see the notes after the results.", "structure": {"cell": {"a": 6.873, "b": 13.428, "c": 6.545}, "sites": [["Ba", "8j", 0.1959, 0.3609, 0], ["Zn", "4a", 0, 0, 0.25], ["As", "8j", 0.2012, 0.1074, 0]], "relaxed_in": "r²SCAN+rVV10", "starting_structure": "a measured one from the Crystallography Open Database"}, "values": {"formation_energy_with_its_atom_put_in_its_element_eV": 4.02, "the_same_with_no_atom_moved_eV": 4.89, "element_as": "bcc Ba (space group Im-3m)", "change_of_net_moment_muB": 0.0}, "ground_state": {"method": "r²SCAN+rVV10", "program": "dft", "energy_above_hull_meV_per_atom": 0, "magnetic_order": "none"}, "notes_on_the_results": {"notes": ["Relaxing moves the nearest atoms: 2 Zn by 0.83 Å inwards on average; 6 As by between 0.14 Å inwards and 0.17 Å outwards. The only distance that shortens by 0.4 Å or more, to under 3.6 Å, is Zn–Zn, from 3.27 to 2.67 Å.", "The crystal's gap in r²SCAN+rVV10 is 0.88 eV, and the vacancy leaves 2.0 holes in the valence band or near it.", "A learned potential (PET-OMat) gave DFT its first guess, and found no other low minimum by pushing the atoms around this vacancy. From the undistorted crystal, DFT reached the same energy. Three further starting structures for DFT had a new bond between two of the vacancy's anions. Those gave no clearly lower form.", "The remaining notes are on the crystal's structure and ground state.", "Learned potentials relaxed some other structures of this formula and put them higher, and DFT didn't calculate them, so one may still be lower.", "At its size, the gap in r²SCAN+rVV10 is typically 20 to 40% too narrow, by our tests, and can be under half the real one."]}, "run_times": {"this_property": ["The learned potential PET-OMat, relaxations of a supercell with a vacancy (59 atoms, 1 defect position): 40 s on 16 vCPUs (AMD EPYC).", "r²SCAN+rVV10 relaxation in a fixed cell, 6 runs (9 k-points): from 53 s (60 atoms, 5 steps) to 2.4 min (59 atoms, 10 steps) on 16 vCPUs (AMD EPYC), summing to 10 min.", "r²SCAN+rVV10 single point, 12 runs (59 atoms): from 37 s (9 k-points) to 3.9 min (9 k-points, spin-polarised) on 16 vCPUs, summing to 19 min.", "r²SCAN+rVV10 single point, 2 runs (10 atoms): 11 s (54 k-points) and 15 s (144 k-points) on 4 vCPUs (AMD EPYC).", "Together these used 8.0 vCPU-hours.", "Its runs, timed or not, include those on the perfect crystal, but not any shared ones behind its element's energy."]}}